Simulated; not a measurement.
{"formula": "Ru3S8", "space_group": "R-3", "property": "Bader charges", "method": {"name": "r²SCAN, with Bader's analysis of the density", "program": "our DFT code", "known_error": "In our tests on over 100 crystals, our DFT code's and VASP's mean charges of an element differed by 0.01 e in the median, and by about 0.3 e at most, in perchlorates, where our DFT code's match a calculation with all the electrons."}, "notes": ["Sites are numbered by element in the order of the structure's list, and are given only where an element's atoms differ by 0.05 e or more.", "A Bader charge is not an oxidation state: in a salt it's usually smaller, and in an alloy it also counts how the atoms share the space.", "Our own script averages the atoms' charges, and gives any maximum of the density on a bond between two like atoms of a non-metal or metalloid to those atoms.", "Electrons between the atoms, as in an electride, count as an atom's unless the density has a maximum there."], "structure": {"cell": {"a": 8.078, "c": 9.709}, "sites": [["Ru", "9d", 0.5, 0, 0.5], ["S", "6c", 0, 0, 0.1127], ["S", "18f", 0.0253, 0.2742, 0.3652]], "relaxed_in": "r²SCAN", "starting_structure": "a calculated one from the Alexandria database"}, "values": {"mean_charges_e": {"Ru": 0.72, "S": -0.27}, "charges_of_unlike_sites_e": {"S1": -0.32, "S2": -0.26}, "mean_basin_volumes_Å3": {"Ru": 13.7, "S": 17.7}}, "ground_state": {"method": "r²SCAN", "program": "our DFT code", "energy_above_hull_meV_per_atom": 84, "magnetic_order": "none"}, "run_times": {"this_property": ["Our DFT code, r²SCAN single point with Bader charges (11 atoms, 500 k-points): 12 s on 16 vCPUs (Intel Xeon)."]}}